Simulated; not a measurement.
{"formula": "NH4V3O7", "space_group": "P-1", "property": "magnetic ground state among collinear orders", "method": {"name": "r²SCAN+U+rVV10 (U = 1 eV on V)", "program": "dft", "known_error": "On oxides and halides with a U in our tests, it told rightly whether a magnet has a net moment or is an antiferromagnet in 158 of 184, missed measured ordered moments by 0.3 μB on average, and gave an order to 10 of 11 that really have none. Its competing phases and elements may have used one too. Put on one zero, their energies agreed within 0.13 meV per atom in nine of ten, but about one magnetic run in fifty ended in another state."}, "notes": ["The moments are spins alone, and a site's is that within a sphere whose radius is about 0.4 of its atom's shortest bond.", "A label such as V3 counts that element's sites, in the structure's order.", "A U can give moments to a compound with one d electron that really has none, as it does the metal SrVO₃, and VO₂, whose ions really pair."], "caution": "Some of these results are doubtful; see the notes after them.", "values": {"magnetic_order": "ferromagnetic", "kind_of_order_is_decided_in_this_method": false, "net_moment_μB_per_formula_unit": 2.0, "magnetisation_T": 0.16, "site_moments_μB": {"V3": 0.18, "V2": 0.71, "V1": 0.67, "O7": -0.08, "O6": -0.08, "O5": -0.1}, "list_of_orders": [{"order": "spins opposed in none of the V2–V2 pairs at 3.02 Å, none of the V1–V2 pairs at 3.03 Å, none of the V2–V2 pairs at 3.71 Å, none of the V1–V1 pairs at 3.71 Å, all at 5.59 Å, none of the V2–V2 pairs at 6.01 Å and none of the V1–V2 pairs at 6.10 Å", "energy_meV_per_magnetic_atom": 0.0}, {"order": "parallel spins", "energy_meV_per_magnetic_atom": 0}, {"order": "spins opposed in none of the V2–V2 pairs at 3.02 Å, none of the V1–V2 pairs at 3.03 Å, none of the V2–V2 pairs at 3.71 Å, none of the V1–V1 pairs at 3.71 Å, none at 5.59 Å, all of the V2–V2 pairs at 6.01 Å and all of the V1–V2 pairs at 6.10 Å", "energy_meV_per_magnetic_atom": 2.2}, {"order": "spins opposed in half of the V2–V2 pairs at 3.02 Å, none of the V1–V2 pairs at 3.03 Å, all of the V2–V2 pairs at 3.71 Å, all of the V1–V1 pairs at 3.71 Å, all at 5.59 Å, none of the V2–V2 pairs at 6.01 Å and all of the V1–V2 pairs at 6.10 Å", "energy_meV_per_magnetic_atom": 5.7}]}, "structure": {"cell": {"a": 3.712, "b": 8.264, "c": 9.9, "alpha": 92.7, "beta": 100.34, "gamma": 102.78}, "sites": [["N", "2i", 0.0761, 0.2634, 0.4176], ["H", "2i", 0.0539, 0.6496, 0.628], ["H", "2i", 0.1103, 0.8139, 0.5341], ["H", "2i", 0.1713, 0.1978, 0.3461], ["H", "2i", 0.2961, 0.3229, 0.4937], ["V", "2i", 0.286, 0.8486, 0.2305], ["V", "2i", 0.3446, 0.139, 0.0541], ["V", "2i", 0.3875, 0.4388, 0.8283], ["O", "2i", 0.1342, 0.6143, 0.1581], ["O", "2i", 0.1969, 0.8955, 0.9954], ["O", "2i", 0.2599, 0.1862, 0.8289], ["O", "2i", 0.3348, 0.4889, 0.671], ["O", "2i", 0.3703, 0.8481, 0.3961], ["O", "2i", 0.3958, 0.0967, 0.2208], ["O", "2i", 0.4715, 0.3709, 0.0724]], "relaxed_in": "r²SCAN+U+rVV10 (U = 1 eV on V)", "starting_structure": "a calculated one from the Materials Project"}, "ground_state": {"method": "r²SCAN+U+rVV10", "program": "dft", "energy_above_hull_meV_per_atom": 40}, "notes_on_the_results": {"notes": ["By their coarse meshes of k-points, the list's energies can be several meV off.", "The crystal's relaxation began in space group C2/m with 30 atoms in the primitive cell, and didn't keep that symmetry.", "The magnetic order is undecided, since the lowest states are too close to rank with confidence. One of them has opposed spins and no net moment, and the values are for another. The pairs that O bridges at over 140° are V–O–V at 3.49 Å (152°) and 3.71 Å (143 to 152°).", "This is the lowest state found from 43 collinear starts. The list's distances and energies, per magnetic atom, are from rougher runs with fewer k-points, on one structure close to the final one. The list leaves out further states, from +5.5 up. The atoms that count as magnetic here are 2/3 of the V.", "Parallel spins gain 34 meV per magnetic atom by a distortion that changes the crystal's symmetry, to which an opposed order led.", "The electrons with a U may settle in several states, and this is the lowest that a search found in this cell."]}}